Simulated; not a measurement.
{"fragment": "CH3Br", "formula": "CH3Br", "face": "Mo(321)", "about": "Part of a network of reactions for the thermal atomic layer deposition of Mo on itself. The slab was cut from the crystal at rev-vdW-DF2's lattice (a = 3.149 Å), and is 8.2 Å thick, with its lowest 45% of atoms held. It has narrow (110) terraces, between close-packed steps. In rev-vdW-DF2's tests of this slab with Cl, CO and an adatom, a finer k-mesh than the energies' moved an energy of adsorption by up to 0.02 eV (0.9%), a wider cell (where the site was the same) by 0.010 eV (0.5%), and more held layers by 0.007 eV (0.4%), where the percentages are of those energies' mean size.", "method": "Plane-wave PAW DFT. rev-vdW-DF2 made the structures and vibrations, from starts that learned potentials proposed, and r²SCAN+rVV10, optB88-vdW and RPBE are single points on those structures. optB88-vdW is close kin to rev-vdW-DF2, so their agreement shows little, and RPBE has no dispersion, so it binds large fragments too weakly. A star marks what is adsorbed. Each fragment is alone in its cell on a clean face, where a film that grows is crowded and rough. Energies are electronic, with no zero-point energy unless they say so. The slab is Mo66, with its lowest 30 atoms held, in a cell of 1.11 nm² by 25 Å, with a dipole correction. Its k-mesh is 2×2 shifted for structures and 3×3 for energies, which are extrapolated from a Gaussian smearing of 0.2 eV. Each energy had a search for lower electronic states. rev-vdW-DF2's also tested for a magnet, and the other methods have spin only where it found one. Free molecules and solids were relaxed in rev-vdW-DF2 too, in cells and meshes of their own, and each method has one cutoff for them and the slab. Atoms count as bonded within 1.22 times the sum of their covalent radii plus 0.1 Å, and hollows of different stacking aren't told apart. Wavenumbers are with the slab held still, so by the reduced mass the stretch of a bond to one of its atoms is too low, by up to about half where that atom is much the lighter.", "search": "The learned potential PET-MAD relaxed 40 starts, which were made by docking it at random sites. It then tried 16 changes to the lowest. Another learned potential relaxed 96 more starts. DFT relaxed 5 of the proposed structures.", "known_errors": ["Against 9 binding energies of H, O and small molecules on Ru, Rh and Ir, derived from measurements, the mean absolute error was 0.33 eV (29% of the mean size) in rev-vdW-DF2, 0.49 (43%) in r²SCAN+rVV10, 0.33 (29%) in optB88-vdW and 0.29 (25%) in RPBE. In rev-vdW-DF2, all of them were too strong. RPBE's error is mostly that of NH₃ and two alkanes, which it binds too weakly or not at all. In rev-vdW-DF2, 7 differences between them of over 0.2 eV (0.61 on average) were 25% off, and 100% had the right sign. So rev-vdW-DF2 missed our pass mark (0.2 eV and 25%, with differences under 50% off and 85% right in sign). Trends between faces are barely tested. No measured case had a halogen, a precursor or a large ligand, or was on Mo or a compound.", "A random 75 early fragments were searched again, about three times as hard and from another seed. In rev-vdW-DF2 that found a state over 0.1 eV lower (3% of a mean formation energy) in 6 of them, by at most 0.8 eV. The larger ones among them had had about 50 to 65 starts on PET-MAD, where later ones have 112."], "first_starts_that_became_something_else_on_PET-MAD": {"CH3* + Br*": 2}, "adsorption_energy_eV": {"reaction": "CH3Br(g) → CH3Br*", "rev-vdW-DF2": -1.03, "r²SCAN+rVV10": -1.17, "optB88-vdW": -1.05, "RPBE": -0.41, "range": "0.76 eV, 83% of their mean size (0.14 eV without RPBE)", "signs": "agree"}, "formation_energy_eV": {"reaction": "CH4(g) + HBr(g) → CH3Br* + H2(g)", "rev-vdW-DF2": -0.27, "r²SCAN+rVV10": -0.33, "optB88-vdW": -0.32, "RPBE": 0.43, "range": "0.76 eV, 225% of their mean size (0.06 eV without RPBE)", "signs": "differ, but only by RPBE's"}, "desorption": {"about": "Whole, by detailed balance with an ideal gas, assuming that every collision sticks with no barrier, on 15 sites a nm². It may react sooner. The adsorbate's atoms vibrate harmonically on a rigid slab, with imaginary modes and those under 50 cm⁻¹ raised to that, which understates the entropy of what is loosely bound.", "°C": [200, 300, 400], "rev-vdW-DF2_zero_point_change_on_adsorbing_eV": -0.0, "free_energy_of_adsorption_at_10_Pa_eV": {"rev-vdW-DF2": [0.06, 0.27, 0.48], "r²SCAN+rVV10": [-0.08, 0.13, 0.34], "optB88-vdW": [0.04, 0.26, 0.47], "RPBE": [0.68, 0.89, 1.11]}, "log10_rate_constant_per_s": {"rev-vdW-DF2": [4.5, 6.3, 7.5], "r²SCAN+rVV10": [3.0, 5.0, 6.4], "optB88-vdW": [4.4, 6.1, 7.4], "RPBE": [11.1, 11.7, 12.1], "range": [8.1, 6.7, 5.7], "range_without_RPBE": [1.5, 1.3, 1.1]}}, "in_rev-vdW-DF2": {"bonded": "Br to 2 Mo", "bonds_to_the_slab_Å": {"Br5–Mo(s)": [2.67, 2.71]}, "own_bonds_Å": {"C1–H2": 1.09, "C1–H3": 1.1, "C1–H4": 1.09, "C1–Br5": 2.06}, "bader_charge_e": -0.09, "bader_charges_e": {"C1": -0.06, "H2": 0.06, "H3": 0.08, "H4": 0.06, "Br5": -0.23}, "work_function_eV": {"clean": 4.45, "with_it": 3.81}, "d_band_centre_of_the_bonded_atoms_when_clean_eV": -0.15, "largest_move_of_a_slab_atom_Å": 0.08, "wavenumbers_cm-1": "36 53 73 99 109 124 369 851 874 1200 1383 1392 2949 3088 3118", "poses_and_their_eV_above_it_on_the_structures_mesh": [["Br to 2 Mo", 0.0], ["Br to 2 Mo", 0.05]], "structure_Å": "C1 0.00 0.00 2.93; H2 -0.57 0.67 3.58; H3 0.32 0.46 1.99; H4 0.79 -0.55 3.44; Br5 -1.35 -1.44 2.32; Mo(s) -2.54 -0.58 0.04; Mo(s) -0.49 -2.54 0.04"}, "run_times": ["a search for a fragment's poses with the learned potential PET-MAD (71 atoms): 120 s on 16 vCPUs (Intel Xeon).", "relaxations with a learned potential, and not DFT (71 atoms): 15 s on one shared H100.", "rev-vdW-DF2 relaxation of a slab, 6 runs (66 to 71 atoms): 29 to 615 s each on 16 vCPUs (AMD EPYC, Intel Xeon).", "rev-vdW-DF2 single point on a slab, with a search for lower electronic states, 3 runs (66 to 71 atoms): 16 to 1,084 s each on 16 vCPUs (AMD EPYC, Intel Xeon).", "r²SCAN+rVV10 single point on a slab, with a search for lower electronic states, 2 runs (66 to 71 atoms): 117 to 209 s each on 16 vCPUs (AMD EPYC).", "optB88-vdW single point on a slab, with a search for lower electronic states, 2 runs (66 to 71 atoms): 36 to 52 s each on 16 vCPUs (AMD EPYC).", "RPBE single point on a slab, with a search for lower electronic states, 2 runs (66 to 71 atoms): 34 to 105 s each on 16 vCPUs (AMD EPYC, Intel Xeon).", "rev-vdW-DF2 force constants of an adsorbate by finite differences in the DFT code (71 atoms): 477 s on 16 vCPUs (AMD EPYC)."]}